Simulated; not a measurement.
{"formula": "IrInSn3", "space_group": "Pmma", "property": "Mössbauer parameters", "of": {"nucleus": "193Ir"}, "method": {"name": "r²SCAN", "program": "dft", "known_error": "These runs use's own PAW data, which differ from the ground state's."}, "notes": ["Spin–orbit coupling is left out, which can move the gradients at and beside Ir, In and Sn. In our tests it moved some heavy elements' by next to nothing, and Bi's in Bi₂Se₃ by over half.", "The remaining notes are on the crystal's structure and ground state.", "r²SCAN puts grey tin, the reference for Sn, about 0.1 eV per atom too far below white tin, the metal (against the real difference in Mehl et al., arXiv:2010.07168). So a metal's formation energy can be about 0.1 eV too high for each Sn atom, as our fit to measured intermetallics also finds, with a wide scatter. That changes its energy above the hull only where elemental Sn is a competing phase."], "values": {"sites": {"Ir": {"isomer_shift_mm_per_s": -0.47, "quadrupole_splitting_mm_per_s": 1.02, "Vzz_1e21_V_per_m2": 6.09, "asymmetry": 0.71, "Vzz_axis": "along c"}}}, "structure": {"cell": {"a": 8.886, "b": 4.513, "c": 6.098}, "sites": [["Ir", "2e", 0.25, 0, 0.003], ["In", "2f", 0.25, 0.5, 0.7375], ["Sn", "2f", 0.25, 0.5, 0.2604], ["Sn", "4i", 0.0024, 0, 0.7399]], "relaxed_in": "r²SCAN", "starting_structure": "a calculated one from the Alexandria database"}, "ground_state": {"method": "r²SCAN", "program": "dft", "energy_above_hull_meV_per_atom": 116, "magnetic_order": "none"}, "notes_on_the_results": {"notes": ["The parameters are for atoms at rest. Velocities are for the γ ray of 73 keV. The splitting has the sign of eQVzz, for the ground level's tabulated quadrupole moment Q of +751 mb (Stone, IAEA, INDC(NDS)-0833, 2021).", "By Löwdin's projections in the DFT code, Ir's d orbitals hold 8.23 electrons, and dxy + dx²−y² − (dxz + dyz)/2 − dz² is +0.03, with z along the axis of Vzz. These counts move charge from anions to cations, so they compare only between sites with like neighbours, and to about 0.03 electron. A positive imbalance makes Vzz more positive, but uneven p orbitals, which aren't counted, often outweigh it.", "The isomer shift is against Ir metal, from the density at the nucleus by a straight line that is fitted to the measured shifts of 7 sites. So few sites make the known error itself unsure, and five of them are complex ions, which we calculated in salts of our own choice.", "The remaining notes are on the crystal's structure and ground state.", "Another structure of this formula, one from our own calculations in space group P3_121, lies 66 meV per atom below the crystal."]}, "run_times": {"this_property": ["r²SCAN single point with electric field gradients (10 atoms, 1,638 k-points): 91 s on 4 vCPUs (Intel Xeon).", "r²SCAN single point with electric field gradients on a coarser k-mesh as a check (10 atoms, 800 k-points): 43 s on 4 vCPUs (Intel Xeon).", "r²SCAN single point (10 atoms, 378 k-points): 66 s on 4 vCPUs (Intel Xeon).", "Together these used 13 vCPU-minutes."]}}